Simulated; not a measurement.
{"formula": "C16H10N4O8Zn2", "space_group": "P2_1/c", "property": "relaxed structure and formation energy", "method": {"name": "r²SCAN+rVV10", "program": "dft", "known_error": "On molecular and organic crystals with hydrogen in our tests, none with a Hubbard U, it put 14 formation energies 0.1 eV per atom below their measured enthalpies, and made volumes 5% too small, on average. Its competing phases and elements may have used any of our builds. Put on one zero, their energies agreed within 0.13 meV per atom in nine of ten, but about one magnetic run in fifty ended in another state."}, "notes": ["The hull is built from a list of measured and predicted phases of these elements, in the same method. Most of those were relaxed by a learned potential and then loosely by DFT, which in a few left the potential's cell as it was.", "The formation energy leaves out zero-point energy, which matters with so much hydrogen, and in our tests those of compounds rich in N–H bonds lay 0.06 to 0.19 eV per atom below their measured enthalpies.", "An organic compound can lie far above the hull and still keep, since its bonds change only over high barriers.", "The groups are judged by their atoms' distances, and leave out bonds to metals.", "A label such as C1 counts that element's sites, in the structure's order.", "The formation energy is relative to hcp Zn, graphite, O₂ molecules, N₂ molecules and H₂ molecules.", "Our list of phases has no other structure of this formula, so none was compared.", "The gap in r²SCAN+rVV10 is typically 20 to 30% too narrow, by our tests."], "values": {"formation_energy_eV_per_atom": -0.491, "energy_above_hull_meV_per_atom": 170, "cohesive_energy_eV_per_atom": 5.29, "band_gap_eV": 2.38, "gap_is_direct": true, "least_direct_gap_eV": 2.38, "density_g_per_cm3": 2.0, "volume_Å3_per_atom": 10.73, "magnetic_order": "none", "covalent_groups_of_non_metals_per_formula_unit": {"C2O4": 2, "C12H10N4": 1}, "dimensions_of_bonding": 3, "is_polar": false, "nearest_neighbours_Å": {"N–H": 1.02, "C–H": 1.07, "C–O": 1.24, "C–N": 1.33, "C–C": 1.37, "Zn–N": 2.04}, "neighbours": {"Zn": "1 N at 2.04 Å and 5 O at 2.07 to 2.23 Å", "C1 and C2": "2 O at 1.24 to 1.27 Å (125 to 127° apart) and 1 C at 1.55 Å", "C3": "1 H at 1.08 Å and 2 N at 1.33 and 1.34 Å (N–C–N 110°)", "C4": "1 H at 1.07 Å, 1 C at 1.37 Å and 1 N at 1.37 Å (C–C–N 110°)", "C5": "2 C at 1.37 and 1.45 Å and 1 N at 1.38 Å", "C6": "3 C (2 at 1.40 and 1 at 1.45 Å)", "C7 and C8": "1 H at 1.08 to 1.09 Å and 2 C at 1.38 to 1.40 Å (C–C–C 121°)", "O1, O3 and O4": "1 C at 1.24 to 1.26 Å and 1 Zn at 2.07 to 2.23 Å (C–O–Zn 111 to 117°)", "O2": "1 C at 1.27 Å and 2 Zn at 2.10 and 2.15 Å", "N1": "2 C at 1.33 and 1.37 Å (106° apart) and 1 Zn at 2.04 Å", "N2": "1 H at 1.02 Å and 2 C at 1.34 and 1.38 Å (C–N–C 109°)", "H1, H3, H4 and H5": "1 C at 1.07 to 1.09 Å", "H2": "1 N at 1.02 Å, facing 1 O at 2.07 Å (N–H···O 165°)"}, "shortest_distances_of_other_pairs_Å": {"Zn–Zn": 3.42}, "lowest_mixture_of_other_formulas": [{"formula": "NH4CH2O2N", "space_group": "Ibam", "share_of_atoms": 0.412, "formation_energy_eV_per_atom": -0.731, "structure_is_from": "the Materials Project"}, {"formula": "C", "share_of_atoms": 0.312}, {"formula": "ZnCO3", "space_group": "R-3c", "share_of_atoms": 0.188, "formation_energy_eV_per_atom": -1.623, "structure_is_from": "the Materials Project"}, {"formula": "C3H6N6", "space_group": "P2_1/c", "share_of_atoms": 0.062, "formation_energy_eV_per_atom": -0.23}, {"formula": "ZnO", "space_group": "P6_3mc", "share_of_atoms": 0.025, "formation_energy_eV_per_atom": -1.665, "structure_is_from": "the Materials Project"}], "energy_above_that_mixture_meV_per_atom": 170}, "structure": {"cell": {"a": 11.819, "b": 8.272, "c": 8.983, "beta": 102.09}, "sites": [["Zn", "4e", 0.1228, 0.0537, 0.1276], ["C", "4e", 0.0661, 0.192, 0.8243], ["C", "4e", 0.17, 0.213, 0.4169], ["C", "4e", 0.197, 0.7092, 0.0703], ["C", "4e", 0.3141, 0.6728, 0.7557], ["C", "4e", 0.3427, 0.6663, 0.2655], ["C", "4e", 0.4244, 0.5802, 0.3808], ["C", "4e", 0.4248, 0.0888, 0.8904], ["C", "4e", 0.5014, 0.6671, 0.4922], ["O", "4e", 0.0224, 0.2409, 0.6947], ["O", "4e", 0.0344, 0.0719, 0.893], ["O", "4e", 0.2033, 0.0936, 0.3523], ["O", "4e", 0.2127, 0.2425, 0.0504], ["N", "4e", 0.2228, 0.6477, 0.6357], ["N", "4e", 0.2673, 0.5946, 0.1455], ["H", "4e", 0.1298, 0.6864, -0.029], ["H", "4e", 0.2641, 0.0242, 0.6154], ["H", "4e", 0.35, 0.5753, 0.8294], ["H", "4e", 0.3664, 0.1606, 0.8065], ["H", "4e", 0.5034, 0.7021, -0.0132]], "relaxed_in": "r²SCAN+rVV10", "before_relaxation": {"source": "a measured one from the Crystallography Open Database", "space_group": "P2_1/c", "cell": {"a": 12.923, "b": 8.166, "c": 9.13, "beta": 106.58}, "sites": [["Zn", "4e", 0.1163, 0.0565, 0.1364], ["C", "4e", 0.0636, 0.1872, 0.8271], ["C", "4e", 0.1633, 0.2185, 0.4269], ["C", "4e", 0.1871, 0.7089, 0.0872], ["C", "4e", 0.301, 0.6732, 0.7736], ["C", "4e", 0.3312, 0.6683, 0.2796], ["C", "4e", 0.4186, 0.5807, 0.3902], ["C", "4e", 0.4277, 0.0877, 0.8876], ["C", "4e", 0.4918, 0.6654, 0.5033], ["O", "4e", 0.0247, 0.2323, 0.6944], ["O", "4e", 0.0306, 0.0734, 0.8965], ["O", "4e", 0.195, 0.1018, 0.3641], ["O", "4e", 0.2033, 0.2372, 0.062], ["N", "4e", 0.2092, 0.6484, 0.6545], ["N", "4e", 0.2573, 0.597, 0.1586], ["H", "4e", 0.1297, 0.6891, 0.0007], ["H", "4e", 0.2566, 0.0045, 0.6331], ["H", "4e", 0.3371, 0.5922, 0.8404], ["H", "4e", 0.3794, 0.1483, 0.8121], ["H", "4e", 0.4868, 0.7211, 0.0061]]}}, "measured": ["Measured at an unlisted temperature: a = 12.923 Å, b = 8.166 Å, c = 9.130 Å and β = 106.58° (Chen et al., Crystal Growth & Design, 2010; COD 4502426). The relaxed volume is 7.0% smaller. In the measured cell, the relaxed fractional coordinates put every atom but H within 0.28 Å of its measured place, and every H within 0.35 Å. A measured place of H is often rough, above all where it was found with X-rays, which hardly see H and put it too near the atom that it is bonded to."], "notes_on_the_results": {"notes": ["DFT reaches this structure both by itself and after a learned potential has taken the relaxation's first steps. No distortion of lower symmetry was looked for, except any that an order of spins or orbitals brings, so the crystal may be unstable against one.", "Its volume ends 7% smaller and its cell's a ends 9% shorter than in the measured structure from which it began.", "Through its 5 O and 1 N, Zn shares an edge with 1 Zn. That count leaves out C.", "No moments survive from a start with parallel spins.", "The band gap is direct, at Γ."]}, "run_times": {"relaxation_and_ground_state": ["The learned potential PET-MAD, first guess at the structure, which DFT may not use (80 atoms): 24 s on 4 vCPUs (Intel Xeon).", "r²SCAN+rVV10 single point, 3 runs (80 atoms): from 16 s (12 k-points, spin-polarised) to 20 s (54 k-points) on 16 vCPUs (AMD EPYC), summing to 56 s.", "r²SCAN+rVV10 relaxation, 5 runs (80 atoms): from 12 s (8 k-points, 2 steps) to 51 s (12 k-points, 14 steps) on 16 vCPUs (AMD EPYC), summing to 2.5 min.", "r²SCAN+rVV10 single point with band energies, 2 runs (80 atoms, 12 k-points): 19 s (bands at 12 k-points) and 36 s (bands at 49 k-points) on 16 vCPUs (AMD EPYC).", "Together these used 71 vCPU-minutes."]}}